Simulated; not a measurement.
{"formula": "Sr5YTe6", "space_group": "C2/m", "property": "plasma frequency and Fermi velocity", "method": {"name": "r²SCAN+rVV10", "program": "The DFT code and BoltzTraP2 26.3.1", "known_error": "In our tests on 28 metals, its plasma frequencies missed the measured ones by 13% in the median and were mostly too high, most of all in the magnets Fe and FeSn, at 1.7 and 2.6 times the measured."}, "notes": ["BoltzTraP2 interpolated the bands from 150 irreducible k-points. The sums over the Fermi surface are at 300 K, without spin–orbit coupling. The plasma frequency is Drude's, unscreened. All electrons are taken to have one mean free path λ, which isn't calculated. Correlations that make electrons heavier are left out."], "structure": {"cell": {"a": 8.03, "b": 13.891, "c": 8.027, "beta": 109.47}, "sites": [["Sr", "2a", 0, 0, 0], ["Sr", "4g", 0, 0.3293, 0], ["Sr", "4h", 0, 0.1656, 0.5], ["Y", "2d", 0, 0.5, 0.5], ["Te", "4i", 0.2621, 0, 0.7438], ["Te", "8j", 0.2404, 0.3399, 0.7411]], "relaxed_in": "r²SCAN+rVV10", "starting_structure": "a calculated one from the Alexandria database"}, "values": {"plasma_frequency_eV": 2.36, "rms_fermi_velocity_1e5_m_per_s": 5.51, "resistivity_times_mean_free_path_1e-16_ohm_m2": 49.9, "lowest_plasma_frequency_eV": 2.24, "highest_plasma_frequency_eV": 2.58, "resistivity_times_mean_free_path_along_best_axis_1e-16_ohm_m2": 41.9, "resistivity_times_mean_free_path_along_worst_axis_1e-16_ohm_m2": 55.5}, "ground_state": {"method": "r²SCAN+rVV10", "program": "dft", "energy_above_hull_meV_per_atom": 29, "magnetic_order": "none"}, "notes_on_the_results": {"notes": ["The plasma frequency is 2.58 eV at 15° from [101] and 2.24 across that direction, with a root mean square of 2.36. On their own k-mesh, these sums have 0.25 states per eV and atom at the Fermi level.", "The resistivity times λ is 41.9 × 10⁻¹⁶ Ω m² at 19° from the normal to the bc plane, 54.6 at 19° from c and 55.5 along b, with a harmonic mean of 49.9.", "The remaining notes are on the crystal's structure and ground state.", "The ground state's Fermi level lies about 0.6 eV above a gap of about 1.8 eV, with 1 electron between them for every 12 atoms."]}, "run_times": {"this_property": ["r²SCAN+rVV10 single point with band energies, 3 runs (12 atoms, 96 k-points): from 14 s (bands at 60 k-points) to 50 s (bands at 320 k-points) on 16 vCPUs, summing to 87 s.", "BoltzTraP2, band interpolation and Boltzmann transport, 2 runs (12 atoms, 3 bands): 5 s (150 irreducible k-points) and 6 s (60 irreducible k-points) on 4 vCPUs (AMD EPYC).", "Together these used 24 vCPU-minutes."]}}